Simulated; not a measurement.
{"series": "Responses to fields and strains: Fluorite oxides with 2 Y on cation sites and 2 Ta on cation sites, in a cell of 32 formula units, as a (001) film at 0% strain", "what_changes": "the host", "about": "These values are gathered from the members' own records, and the series may have further members that aren't given here. A pair of members is compared in the methods that have both. The methods disagree on it if two put it in opposite orders, each by more than any stated margin, and it's otherwise too close to tell if one is within that margin. Signs are counted likewise. A percentage is null where the mean size is within the margin. Agreement between methods doesn't show that they're right.", "quantities": [{"quantity": "the polar phase's static permittivity normal to the film", "methods_and_checks": ["DFT, for one domain at 0 K, from structures that the learned potential PET-MAD proposed. Each functional has its own relaxations. Against measurements, the static permittivity of stress-free cells in r²SCAN+rVV10 had errors of −31 to +145% (8 values) in HfO2 and its alloys and −11 to +27% (6 values) in ZrO2 and its alloys."], "members": [{"member": "Hf0.5Zr0.5O2", "r²SCAN+rVV10": 24.3, "r²SCAN": 25.2, "PBEsol": 25.1, "LDA": 23.5}, {"member": "HfO2", "r²SCAN+rVV10": 22.0, "r²SCAN": 22.8, "PBEsol": 22.9, "LDA": 21.5}, {"member": "ZrO2", "r²SCAN+rVV10": 27.1, "r²SCAN": 28.1, "PBEsol": 27.7, "LDA": 25.8}], "agreement": {"margin": 0.3, "all methods": {"on_each_member's_sign": {"agree": 3, "disagree": 0}, "on_each_pair's_order": {"agree": 3, "disagree": 0}}, "r²SCAN against r²SCAN+rVV10": {"on_each_member's_sign": {"agree": 3, "disagree": 0}, "on_each_pair's_order": {"agree": 3, "disagree": 0}, "mean_difference": 0.9, "mean_absolute_difference_as_percent_of_the_mean_size": 3.7, "mean_absolute_difference_in_changes_between_members_as_percent_of_their_mean_size": 3.9}, "PBEsol against r²SCAN+rVV10": {"on_each_member's_sign": {"agree": 3, "disagree": 0}, "on_each_pair's_order": {"agree": 3, "disagree": 0}, "mean_difference": 0.767, "mean_absolute_difference_as_percent_of_the_mean_size": 3.1, "mean_absolute_difference_in_changes_between_members_as_percent_of_their_mean_size": 5.9}, "LDA against r²SCAN+rVV10": {"on_each_member's_sign": {"agree": 3, "disagree": 0}, "on_each_pair's_order": {"agree": 3, "disagree": 0}, "mean_difference": -0.867, "mean_absolute_difference_as_percent_of_the_mean_size": 3.5, "mean_absolute_difference_in_changes_between_members_as_percent_of_their_mean_size": 15.7}}}, {"quantity": "the polar phase's e33, in C/m²", "methods_and_checks": ["DFT, for one domain at 0 K, from structures that the learned potential PET-MAD proposed. Each functional has its own relaxations. Signs are for an axis along the polarisation, as counted from the fluorite structure. This quantity wasn't checked against measurements in HfO2 or ZrO2."], "members": [{"member": "Hf0.5Zr0.5O2", "r²SCAN+rVV10": -1.55, "r²SCAN": -1.41, "PBEsol": -1.45, "LDA": -1.63}, {"member": "HfO2", "r²SCAN+rVV10": -1.43, "r²SCAN": -1.31, "PBEsol": -1.36, "LDA": -1.5}, {"member": "ZrO2", "r²SCAN+rVV10": -1.69, "r²SCAN": -1.52, "PBEsol": -1.57, "LDA": -1.79}], "agreement": {"margin": 0.015, "all methods": {"on_each_member's_sign": {"agree": 3, "disagree": 0}, "on_each_pair's_order": {"agree": 3, "disagree": 0}}, "r²SCAN against r²SCAN+rVV10": {"on_each_member's_sign": {"agree": 3, "disagree": 0}, "on_each_pair's_order": {"agree": 3, "disagree": 0}, "mean_difference": 0.143, "mean_absolute_difference_as_percent_of_the_mean_size": 9.2, "mean_absolute_difference_in_changes_between_members_as_percent_of_their_mean_size": 19.2}, "PBEsol against r²SCAN+rVV10": {"on_each_member's_sign": {"agree": 3, "disagree": 0}, "on_each_pair's_order": {"agree": 3, "disagree": 0}, "mean_difference": 0.0967, "mean_absolute_difference_as_percent_of_the_mean_size": 6.2, "mean_absolute_difference_in_changes_between_members_as_percent_of_their_mean_size": 19.2}, "LDA against r²SCAN+rVV10": {"on_each_member's_sign": {"agree": 3, "disagree": 0}, "on_each_pair's_order": {"agree": 3, "disagree": 0}, "mean_difference": -0.0833, "mean_absolute_difference_as_percent_of_the_mean_size": 5.4, "mean_absolute_difference_in_changes_between_members_as_percent_of_their_mean_size": 11.5}}}, {"quantity": "the polar phase's d33 with its plane clamped, in pm/V", "methods_and_checks": ["DFT, for one domain at 0 K, from structures that the learned potential PET-MAD proposed. Each functional has its own relaxations. Signs are for an axis along the polarisation, as counted from the fluorite structure. This quantity wasn't checked against measurements in HfO2 or ZrO2."], "members": [{"member": "Hf0.5Zr0.5O2", "r²SCAN+rVV10": -4.11, "r²SCAN": -3.72, "PBEsol": -3.99, "LDA": -4.34}, {"member": "HfO2", "r²SCAN+rVV10": -3.64, "r²SCAN": -3.32, "PBEsol": -3.6, "LDA": -3.84}, {"member": "ZrO2", "r²SCAN+rVV10": -4.64, "r²SCAN": -4.12, "PBEsol": -4.44, "LDA": -4.92}], "agreement": {"margin": 0.05, "all methods": {"on_each_member's_sign": {"agree": 3, "disagree": 0}, "on_each_pair's_order": {"agree": 3, "disagree": 0}}, "r²SCAN against r²SCAN+rVV10": {"on_each_member's_sign": {"agree": 3, "disagree": 0}, "on_each_pair's_order": {"agree": 3, "disagree": 0}, "mean_difference": 0.41, "mean_absolute_difference_as_percent_of_the_mean_size": 9.9, "mean_absolute_difference_in_changes_between_members_as_percent_of_their_mean_size": 20.0}, "PBEsol against r²SCAN+rVV10": {"on_each_member's_sign": {"agree": 3, "disagree": 0}, "on_each_pair's_order": {"agree": 3, "disagree": 0}, "mean_difference": 0.12, "mean_absolute_difference_as_percent_of_the_mean_size": 2.9, "mean_absolute_difference_in_changes_between_members_as_percent_of_their_mean_size": 16.0}, "LDA against r²SCAN+rVV10": {"on_each_member's_sign": {"agree": 3, "disagree": 0}, "on_each_pair's_order": {"agree": 3, "disagree": 0}, "mean_difference": -0.237, "mean_absolute_difference_as_percent_of_the_mean_size": 5.7, "mean_absolute_difference_in_changes_between_members_as_percent_of_their_mean_size": 8.0}}}, {"quantity": "the tetragonal phase's static permittivity normal to the film, with its fourfold axis in the film's plane", "methods_and_checks": ["DFT, for one domain at 0 K, from structures that the learned potential PET-MAD proposed. Each functional has its own relaxations. Against measurements, the static permittivity of stress-free cells in r²SCAN+rVV10 had errors of −31 to +145% (8 values) in HfO2 and its alloys and −11 to +27% (6 values) in ZrO2 and its alloys."], "members": [{"member": "Hf0.5Zr0.5O2", "note": "In r²SCAN the tetragonal cell has distorted with the cell's own period, and only 75% of the Hf and Zr that could have eight bonds keep them. That can halve its permittivity. The other methods are in a less distorted form. The tetragonal phase's ions don't respond linearly to fields of ±1 MV/cm in r²SCAN+rVV10, so its linear values may hold only for much smaller ones.", "r²SCAN+rVV10": 95.7, "r²SCAN": 70.6, "PBEsol": 104.7, "LDA": 87.5}, {"member": "HfO2", "note": "In every method the tetragonal cell has distorted with the cell's own period, and only 50 to 71% of the Hf and Zr that could have eight bonds keep them. That can halve its permittivity. The tetragonal phase's ions don't respond linearly to fields of ±1 MV/cm in r²SCAN+rVV10, so its linear values may hold only for much smaller ones.", "r²SCAN+rVV10": 55.0, "r²SCAN": 58.1, "PBEsol": 50.6, "LDA": 56.7}, {"member": "ZrO2", "r²SCAN+rVV10": 86.5, "r²SCAN": 73.4, "PBEsol": 86.3, "LDA": 70.6}], "agreement": {"margin": 0.7, "all methods": {"on_each_member's_sign": {"agree": 3, "disagree": 0}, "on_each_pair's_order": {"agree": 2, "disagree": 1}}, "r²SCAN against r²SCAN+rVV10": {"on_each_member's_sign": {"agree": 3, "disagree": 0}, "on_each_pair's_order": {"agree": 2, "disagree": 1}, "mean_difference": -11.7, "mean_absolute_difference_as_percent_of_the_mean_size": 17.4, "mean_absolute_difference_in_changes_between_members_as_percent_of_their_mean_size": 69.3}, "PBEsol against r²SCAN+rVV10": {"on_each_member's_sign": {"agree": 3, "disagree": 0}, "on_each_pair's_order": {"agree": 3, "disagree": 0}, "mean_difference": 1.47, "mean_absolute_difference_as_percent_of_the_mean_size": 5.7, "mean_absolute_difference_in_changes_between_members_as_percent_of_their_mean_size": 32.9}, "LDA against r²SCAN+rVV10": {"on_each_member's_sign": {"agree": 3, "disagree": 0}, "on_each_pair's_order": {"agree": 3, "disagree": 0}, "mean_difference": -7.47, "mean_absolute_difference_as_percent_of_the_mean_size": 10.9, "mean_absolute_difference_in_changes_between_members_as_percent_of_their_mean_size": 43.2}}}, {"quantity": "the monoclinic phase's static permittivity normal to the film, with its long axis (when stress-free) along the film's normal and its twofold axis in the film's plane", "methods_and_checks": ["DFT, for one domain at 0 K, from structures that the learned potential PET-MAD proposed. Each functional has its own relaxations. Against measurements, the static permittivity of stress-free cells in r²SCAN+rVV10 had errors of −31 to +145% (8 values) in HfO2 and its alloys and −11 to +27% (6 values) in ZrO2 and its alloys."], "members": [{"member": "Hf0.5Zr0.5O2", "r²SCAN+rVV10": 15.7, "r²SCAN": 16.1, "PBEsol": 16.4, "LDA": 15.5}, {"member": "HfO2", "r²SCAN+rVV10": 14.9, "r²SCAN": 15.3, "PBEsol": 15.6, "LDA": 14.8}, {"member": "ZrO2", "r²SCAN+rVV10": 16.6, "r²SCAN": 17.0, "PBEsol": 17.2, "LDA": 16.2}], "agreement": {"margin": 0.2, "all methods": {"on_each_member's_sign": {"agree": 3, "disagree": 0}, "on_each_pair's_order": {"agree": 3, "disagree": 0}}, "r²SCAN against r²SCAN+rVV10": {"on_each_member's_sign": {"agree": 3, "disagree": 0}, "on_each_pair's_order": {"agree": 3, "disagree": 0}, "mean_difference": 0.4, "mean_absolute_difference_as_percent_of_the_mean_size": 2.5, "mean_absolute_difference_in_changes_between_members_as_percent_of_their_mean_size": 0.0}, "PBEsol against r²SCAN+rVV10": {"on_each_member's_sign": {"agree": 3, "disagree": 0}, "on_each_pair's_order": {"agree": 3, "disagree": 0}, "mean_difference": 0.667, "mean_absolute_difference_as_percent_of_the_mean_size": 4.2, "mean_absolute_difference_in_changes_between_members_as_percent_of_their_mean_size": 5.9}, "LDA against r²SCAN+rVV10": {"on_each_member's_sign": {"agree": 3, "disagree": 0}, "on_each_pair's_order": {"agree": 3, "disagree": 0}, "mean_difference": -0.233, "mean_absolute_difference_as_percent_of_the_mean_size": 1.5, "mean_absolute_difference_in_changes_between_members_as_percent_of_their_mean_size": 17.6}}}]}